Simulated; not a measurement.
{"formula": "Zr4NbFe5", "space_group": "P4/mmm", "property": "orbital make-up of the electronic states", "method": {"name": "r²SCAN, with Löwdin's projections of the states", "program": "our DFT code", "known_error": "In our tests on 61 crystals, our DFT code and VASP agreed within 0.05 eV on a centre and 1 point on a share nine times in ten, but another choice of orbitals often changes a share by 10 to 60% of itself, and typically moves a centre by 0.1 eV, or by 0.3 for an early metal's d and 0.7 for a metal's p."}, "notes": ["Our DFT code projects the states on free atoms' orbitals, made orthogonal by Löwdin's method, and our own script averages over energy, so counts and shares are approximate.", "A shell's centre is the mean energy of the middle 80% of its filled states, over all its element's atoms, and its marks are the means around their 10% and 90% points. Its count includes its share of the bonds, so a formally empty shell has one too.", "Energies are from the Fermi level, and states are counted down to −12 eV, or −17 for Zr 4d and Nb 4d. A shell may have gaps between its marks, so its centre is a mean and needn't be a level. Weight in a distant band can pull a mark far out, and the centre too.", "Densities of states are of both spins, and are converged to about 5%, except beside narrow peaks and in dips. Those at the Fermi level are averaged over about 0.1 eV, so beside a steep edge they take in its tail.", "The rest of the states lies in shells that aren't named, such as most elements' outer s, or in no orbital, as between the atoms. Most metals' empty p shells aren't projected on, so their neighbours' counts and shares take in part of that weight.", "The remaining notes are on the crystal's structure and ground state.", "r²SCAN puts the magnetic metals Cr, Fe and Co too low in energy beside many of their compounds, so one that has been made can seem unstable, most of all where that element is among its competing phases.", "r²SCAN can give a metal moments that are too large, or that the real one lacks, and can choose the wrong order."], "caution": "The crystal's structure or ground state is in some doubt; see the notes after the results.", "values": {"filled_shells": {"Zr 4d": {"electrons_per_atom": 3.2, "centre_eV": -2.19, "lower_mark_eV": -3.8, "upper_mark_eV": -0.7}, "Nb 4d": {"electrons_per_atom": 4.3, "centre_eV": -2.53, "lower_mark_eV": -4.2, "upper_mark_eV": -0.8}, "Fe 3d": {"electrons_per_atom": 6.9, "centre_eV": -1.74, "lower_mark_eV": -3.2, "upper_mark_eV": -0.6}}, "states_at_the_fermi_level_per_eV_per_atom": 0.52, "mean_states_per_eV_per_atom_in_ranges_from_the_fermi_level": {"−1.5 to 0 eV": 1.49, "−0.3 to 0 eV": 0.54, "0 to 0.3 eV": 0.62, "0 to 1.5 eV": 0.76}, "shares_at_the_fermi_level_percent": {"Fe 3d": 39, "Zr 4d": 29, "Nb 4d": 14, "the rest": 18}, "states_at_the_fermi_level_per_eV_per_atom_of_its_element": {"Zr 4d": 0.37, "Nb 4d": 0.76, "Fe 3d": 0.41}}, "structure": {"cell": {"a": 3.147, "c": 15.964}, "sites": [["Zr", "2g", 0, 0, 0.1982], ["Zr", "2g", 0, 0, 0.3993], ["Nb", "1a", 0, 0, 0], ["Fe", "1d", 0.5, 0.5, 0.5], ["Fe", "2h", 0.5, 0.5, 0.0916], ["Fe", "2h", 0.5, 0.5, 0.2975]], "relaxed_in": "r²SCAN", "starting_structure": "a guess, made by putting other elements into a known structure and scaling its cell"}, "ground_state": {"method": "r²SCAN", "program": "our DFT code", "energy_above_hull_meV_per_atom": 138, "magnetic_order": "antiferromagnetic"}, "notes_on_the_results": {"notes": ["Within 1.5 eV of the Fermi level the density of states, per eV and atom and averaged over about 0.1 eV, is highest (2.25) at −1.35 eV. Within 1.5 eV of the Fermi level it is lowest (0.50) at −0.10 eV.", "The remaining notes are on the crystal's structure and ground state.", "In its magnetic order, a distortion strains the crystal by up to 1.0%, which is averaged out in the structure that is given."]}, "run_times": {"this_property": ["Our DFT code, r²SCAN single point with density of states (20 atoms, 198 k-points, 1,155-point k-mesh for the density of states, spin-polarised): 95 s on 16 vCPUs (AMD EPYC)."]}}